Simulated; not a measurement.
{"what": "The least recoil energy that knocks AlBr off a surface, as in sputtering and in the ion step of plasma atomic layer etching", "surface": "a rearranged form of amorphous Al₂O₃ with OH, then modified (OH replaced by Br: 2 in the cell, or 1.8 per nm²)", "kick": "It's given to the group AlBr, led by its Al, along the outward normal. All its atoms get the same velocity, whereas a real collision usually hits one. Of a recoil of the Al alone, only 25% would be the motion of the group as a whole, so its threshold could be quite different.", "series": "Other records change the material, its ending, the modifier, its coverage, the kicked atoms or the angle.", "method": "Born–Oppenheimer molecular dynamics in plane-wave PAW DFT, with r²SCAN in VASP, a cutoff of 400 eV and no dipole correction. It has Γ alone, Gaussian smearing of 0.08 eV, whose free energy it follows, and the PAW files Al, Br, H and O.", "search": "The kicked atoms are given one common velocity, and the rest start still, at 0 K. Velocity Verlet moves them on VASP's forces, with no thermostat and a time step that keeps each move under about 0.1 Å. As bonds stretch, the electrons are solved again from spin-polarised starts, and a lower state is taken. A trial near the threshold then goes back to about where that state became the lower. The energy that it still gains is added to the outward motion of the kicked atoms and their ligands. A trial ends once the leading atom has turned back, or has come clear, with whatever it carries, by 2.5 Å more than the covalent radii's sum and at least 4 Å, or by 0.8 Å less once it's over the whole slab and pulled by under 0.2 eV/Å. One that does neither in 1.6 ps or 700 steps, or that nears the slab's next image, counts as not leaving. One that is clear counts as leaving if it has energy to spare. That is its kinetic energy along the normal, less the binding that remains and the numerical drift of the total energy, of which a hot molecule, or one with atoms that weren't kicked, is charged only its rise's share. The binding comes from the slab and the fragment calculated apart, each neutral and as it stands. Kicks are tried until one that takes it off and one that doesn't lie within 6%. That assumes that a stronger kick never does less, which can fail where the atom runs into others or can take them with it. Where that seemed likely, a weaker kick was tried too.", "limits": "This is one site and one direction, and counts only the first flight. What leaves is taken to be neutral, and the electrons stay in their lowest state that was found. Their total spin is free to change, which a real flight may be too quick for, and would then cost more. There are no vibrations, which would spread the threshold, and no spin–orbit coupling, which would lower it for a heavy open-shell atom. It isn't the ion energy at which sputtering begins, since an ion passes on only part of its energy, and that has to be turned outwards.", "check_against_measurements": "Three thresholds in r²SCAN were checked against electron-beam damage. A threshold's largest part is the energy to free an atom, which was checked by 24 elements' cohesive energies, without zero-point or spin–orbit terms. In r²SCAN those are a mean of 0.36 eV (6%) off, and the differences between elements 0.51 eV (25%), of which 94% have the right sign. The three thresholds meet the marks that were set beforehand, and those differences miss theirs, of 20%. Neither check has a surface of this sort, so it's unchecked.", "slab": "Al₃₆Br₂H₁₂O₅₉, over 111 Å². The slab was cut from a glass that the learned potential PET-MAD-S 1.6 quenched from the melt, and that r²SCAN+rVV10 relaxed to zero stress. Its lower part is held, and carries three split water molecules. That potential placed the water, and annealed the slab, and r²SCAN+rVV10 then chose among several forms. This is one patch of 1.1 nm² of one glass, whose sites differ from each other and from other patches'. All that, and any count in its name, describes the surface as it was first made. A further search with nothing added, on learned potentials and then in DFT, found a rearranged form, which is the start here. Its energy against the first, in eV a cell, is -0.96 in r²SCAN+rVV10, -0.97 in RPBE and -1.06 in rev-vdW-DF2. Back bonds broken: 7 Al–O. New ones: 8 Al–O. It has 2 fewer OH and 1 more H₂O. Some H has gone into the slab, down to 3.7 Å under its top cation. A real surface needn't have this form. The modified layer is the lowest, in r²SCAN+rVV10 in our DFT code, of those that learned potentials proposed after 4,741 trial structures. A plasma leaves a layer that is less ordered, and often thicker. Its lattice is r²SCAN+rVV10's, from our DFT code. Its free atoms were relaxed in r²SCAN in VASP, to a largest force of 0.04 eV/Å.", "threshold_in_r²SCAN": {"eV": 43.2, "between_eV": [41.98, 44.34], "found": "as the middle of those two kicks, to within 2.7%", "the_Al_leaves_just_above_it_as": "Al"}, "doubts": ["Some of these results are doubtful; see the notes after them."], "the_kicked_atoms": {"about": "In r²SCAN, before the kick. Bonds are judged by distance, up to 1.25 times the covalent radii's sum, but none is counted between a compound's cations, and only one for an H on a non-metal. Bader's charges scatter by about 0.1 e between like atoms.", "kicked_mass_Da": 106.9, "depth_of_the_Al_under_the_highest_atom_Å": 2.03, "bonds_to_the_rest_Å": {"Al–O": [1.79, 1.83, 1.85, 2.05]}, "bonds_within_the_group_Å": {"Al–Br": [2.29]}, "Bader_charges_e": {"the_kicked_Al": 2.45, "the_whole_group": 1.65, "mean_of_the_atoms_that_hold_it": {"O": -1.62}}, "the_slab's_gap_on_these_k_points_eV": 4.53}, "frozen_removal_energy": {"about": "The energy to take the kicked atoms far away with every atom frozen, theirs and the slab's, as single points on the r²SCAN structure. The slab and the free atoms are each neutral, and each the lowest that a few starting spins led to. The other methods start from r²SCAN's electronic states, and only rVV10 has long-range dispersion. Nothing relaxes, so it's more than a desorption energy.", "eV": {"r²SCAN": 11.51, "r²SCAN+rVV10": 11.75, "PBEsol": 11.06, "RPBE": 9.8, "HSE06": 11.44}, "the_methods": "agree that it costs energy", "spread_eV": 1.96, "spread_%_of_r²SCAN's": 17.0, "moments_in_r²SCAN_μB": {"free AlBr": 0, "the slab that is left": 2.0}}, "trials_in_r²SCAN": [{"kick_eV": 16.41, "outcome": "the Al turned back", "kicked_atoms_that_tore_off_the_Al": ["Br"], "others_that_flew_clear_and_were_taken_out": ["Br, with 7.06 eV along the normal"], "after_fs": 72, "steps_calculated": 50, "highest_rise_of_the_group's_centre_Å": 2.2, "gained_by_changes_of_spin_state_eV": 0.01, "drift_of_the_total_energy_%_of_the_kick": 0.6}, {"kick_eV": 20.51, "outcome": "the Al turned back", "kicked_atoms_that_tore_off_the_Al": ["Br"], "others_that_flew_clear_and_were_taken_out": ["Br, with 9.8 eV along the normal"], "after_fs": 67, "steps_calculated": 47, "highest_rise_of_the_group's_centre_Å": 2.41, "gained_by_changes_of_spin_state_eV": 0.02, "drift_of_the_total_energy_%_of_the_kick": 0.6}, {"kick_eV": 25.64, "outcome": "the Al turned back", "kicked_atoms_that_tore_off_the_Al": ["Br"], "others_that_flew_clear_and_were_taken_out": ["Br, with 13.28 eV along the normal"], "after_fs": 63, "steps_calculated": 46, "highest_rise_of_the_group's_centre_Å": 2.7, "gained_by_changes_of_spin_state_eV": 0.04, "drift_of_the_total_energy_%_of_the_kick": 0.4}, {"kick_eV": 35.68, "outcome": "the Al turned back", "kicked_atoms_that_tore_off_the_Al": ["Br"], "others_that_flew_clear_and_were_taken_out": ["Br, with 20.65 eV along the normal"], "after_fs": 75, "steps_calculated": 68, "highest_rise_of_the_group's_centre_Å": 3.44, "gained_by_changes_of_spin_state_eV": 0.02, "drift_of_the_total_energy_%_of_the_kick": 0.4}, {"kick_eV": 39.74, "outcome": "the Al turned back", "kicked_atoms_that_tore_off_the_Al": ["Br"], "others_that_flew_clear_and_were_taken_out": ["Br, with 23.7 eV along the normal"], "after_fs": 106, "steps_calculated": 89, "highest_rise_of_the_group's_centre_Å": 3.88, "gained_by_changes_of_spin_state_eV": 0.03, "drift_of_the_total_energy_%_of_the_kick": 0.2}, {"kick_eV": 41.98, "outcome": "the Al turned back", "kicked_atoms_that_tore_off_the_Al": ["Br"], "others_that_flew_clear_and_were_taken_out": ["Br, with 24.98 eV along the normal"], "after_fs": 169, "steps_calculated": 130, "highest_rise_of_the_group's_centre_Å": 4.35, "gained_by_changes_of_spin_state_eV": 0.01, "drift_of_the_total_energy_%_of_the_kick": 0.3}, {"kick_eV": 44.34, "outcome": "Al leaves", "kicked_atoms_that_tore_off_the_Al": ["Br"], "others_that_flew_clear_and_were_taken_out": ["Br, with 26.26 eV along the normal"], "after_fs": 120, "steps_calculated": 101, "highest_rise_of_the_group's_centre_Å": 5.33, "kinetic_energy_along_the_normal_eV": 1.28, "binding_that_remains_eV": 1.25, "spare_eV": 0.03, "gained_by_changes_of_spin_state_eV": 0.06, "drift_of_the_total_energy_%_of_the_kick": 0.0}, {"kick_eV": 49.48, "outcome": "AlBr leaves, and is so stretched that it may come apart", "kicked_atoms_that_tore_off_the_Al": ["Br"], "after_fs": 81, "steps_calculated": 79, "highest_rise_of_the_group's_centre_Å": 5.31, "kinetic_energy_along_the_normal_eV": 32.76, "binding_that_remains_eV": 0.65, "spare_eV": 32.09, "gained_by_changes_of_spin_state_eV": 0.06, "drift_of_the_total_energy_%_of_the_kick": 0.0}, {"kick_eV": 61.6, "outcome": "AlBr leaves", "after_fs": 52, "steps_calculated": 58, "highest_rise_of_the_group's_centre_Å": 4.94, "kinetic_energy_along_the_normal_eV": 46.78, "binding_that_remains_eV": 0.46, "spare_eV": 46.23, "gained_by_changes_of_spin_state_eV": 0.07, "drift_of_the_total_energy_%_of_the_kick": 0.1}], "the_slowest_flight_that_left": {"about": "In r²SCAN, after the kick of 44.34 eV. The rise, the kinetic energy and the pull are along the normal, for the centre of mass of the kicked atoms with any ligands that hung on them, less any that have broken away. Their moment is that within the PAW spheres, which hold only part of it.", "columns": ["fs", "rise_Å", "kinetic_energy_eV", "the_cell's_potential_energy_eV", "pull_back_eV_per_Å", "moment_μB"], "rows": [[6.04, 0.54, 42.35, 1.92, 6.22, 0.0], [12.13, 1.06, 38.66, 5.01, 7.49, 0.0], [18.3, 1.56, 35.02, 7.71, 6.81, 0.0], [24.59, 2.05, 32.1, 9.92, 4.83, 0.18], [31.0, 2.53, 30.31, 11.44, 2.91, 0.46], [37.52, 3.01, 29.1, 12.42, 2.22, 0.53], [45.22, 3.56, 28.17, 13.11, 1.35, 0.44], [51.87, 4.03, 27.65, 13.44, 0.93, 0.4], [58.54, 4.5, 27.23, 13.67, 0.83, 0.39], [109.44, 5.0, 1.39, 15.03, 0.39, 0.05]], "hardest_pull_eV_per_Å": 7.49, "at_a_rise_of_Å": 1.06, "as_Al_comes_clear": {"angle_from_the_normal_deg": 22, "kinetic_energy_of_its_sideways_motion_eV": 0.21, "kinetic_energy_of_the_slab_eV": 1.71, "largest_move_of_an_atom_of_the_slab_Å": 0.69}}, "tests_of_the_method": {"The frozen removal energy in r²SCAN on a shifted 2×2 mesh": {"eV": 11.52, "difference_eV": 0.01, "difference_%": 0.1}}, "structure": {"about": "In Å, with atoms counted from 0.", "cell": [[10.363, 0.0, 0.0], [-0.074, 10.699, 0.0], [0.0, 0.0, 25.8]], "symbols": ["Al", "Al", "O", "O", "O", "Al", "O", "Al", "O", "O", "O", "Al", "O", "O", "O", "Al", "O", "Al", "Al", "Al", "Al", "O", "O", "O", "O", "Al", "O", "O", "O", "Al", "O", "Al", "O", "Al", "Al", "O", "O", "O", "O", "Al", "O", "O", "Al", "O", "H", "H", "O", "H", "H", "O", "H", "H", "Al", "Al", "O", "O", "O", "O", "O", "Al", "O", "O", "Al", "Al", "O", "O", "Al", "O", "Al", "O", "Al", "Al", "O", "Al", "O", "O", "Al", "O", "O", "O", "Al", "Al", "O", "Al", "O", "O", "O", "O", "Al", "O", "O", "Al", "Al", "O", "O", "O", "Al", "Al", "O", "O", "H", "H", "O", "H", "H", "Br", "H", "Br", "H"], "positions": [[1.776, 5.05, 4.104], [1.059, 2.227, 4.485], [7.309, 9.059, 3.923], [9.895, 2.857, 3.856], [2.843, 6.349, 4.106], [8.641, 10.293, 4.097], [2.407, 3.369, 4.13], [9.449, 4.684, 4.081], [7.394, 1.112, 4.008], [9.609, 8.793, 4.656], [0.419, 4.942, 5.326], [3.141, 7.388, 5.432], [5.21, 2.731, 4.013], [3.776, 9.044, 5.201], [1.708, 0.529, 4.281], [8.071, 7.672, 4.858], [9.387, 0.712, 5.424], [8.473, 2.212, 4.85], [3.864, 3.176, 5.336], [5.698, 9.097, 4.78], [2.936, 10.63, 5.5], [1.593, 7.613, 6.329], [4.031, 1.361, 5.509], [7.882, 4.029, 4.639], [8.667, 6.339, 3.703], [10.305, 8.272, 6.16], [9.011, 7.104, 6.36], [6.329, 7.542, 5.528], [4.096, 6.629, 6.674], [0.954, 4.024, 6.782], [0.801, 2.328, 6.245], [0.226, 0.58, 6.739], [2.728, 4.054, 6.619], [5.694, 1.061, 4.626], [6.879, 4.149, 6.114], [1.936, 10.629, 6.955], [9.971, 9.604, 7.252], [5.972, 10.427, 5.972], [5.134, 4.168, 6.174], [5.875, 6.843, 7.183], [7.274, 5.504, 7.122], [7.605, 2.534, 6.503], [4.009, 4.947, 7.604], [0.467, 5.129, 2.828], [0.559, 4.656, 2.0], [9.216, 6.821, 3.071], [5.081, 10.394, 3.52], [5.632, 10.403, 2.731], [5.85, 3.325, 3.611], [9.748, 10.666, 2.761], [9.607, 0.713, 2.198], [1.074, 0.032, 3.696], [8.877, 5.893, 7.683], [1.942, 7.364, 8.074], [10.059, 4.547, 7.893], [5.3, 5.874, 8.564], [2.346, 5.769, 8.45], [9.808, 1.242, 8.265], [0.268, 7.588, 8.847], [5.93, 10.151, 7.661], [2.404, 1.515, 9.264], [3.749, 3.982, 9.201], [9.647, 4.179, 9.705], [2.634, 10.463, 8.669], [8.746, 5.948, 9.516], [2.834, 8.554, 9.042], [10.031, 9.274, 8.959], [6.363, 8.456, 8.171], [8.112, 1.859, 8.069], [0.717, 5.214, 10.418], [7.003, 3.121, 10.582], [0.652, 1.268, 9.656], [4.469, 10.579, 8.599], [5.217, 5.858, 10.27], [0.991, 10.23, 9.541], [8.07, 3.237, 9.144], [3.686, 2.472, 10.168], [2.784, 3.573, 11.322], [8.627, 9.221, 10.029], [9.064, 6.805, 11.828], [6.942, 8.568, 9.873], [2.929, 7.962, 10.732], [7.012, 0.567, 8.572], [9.402, 2.499, 11.807], [3.574, 6.31, 10.799], [9.943, 0.571, 11.388], [6.52, 7.098, 10.714], [0.105, 2.74, 10.383], [2.473, 4.956, 10.072], [6.27, 4.692, 11.065], [1.203, 7.794, 11.315], [5.525, 0.571, 9.994], [8.082, 10.596, 11.318], [4.045, 11.591, 11.146], [5.538, 2.325, 10.002], [6.397, 9.997, 10.806], [10.282, 6.757, 10.447], [7.759, 5.749, 11.095], [8.631, 4.134, 11.389], [7.798, 1.686, 11.444], [2.182, 3.339, 12.041], [8.864, 7.597, 12.369], [3.617, 9.061, 11.849], [1.132, 7.804, 12.279], [3.56, 10.836, 11.53], [8.262, 9.499, 13.413], [10.515, 0.039, 11.958], [10.463, 2.664, 13.832], [4.553, 9.091, 12.075]], "held_atoms": [0, 1, 2, 3, 4, 5, 6, 7, 8, 9, 10, 11, 12, 13, 14, 15, 16, 17, 18, 19, 20, 21, 22, 23, 24, 25, 26, 27, 28, 29, 30, 31, 32, 33, 34, 35, 36, 37, 38, 39, 40, 41, 42, 43, 44, 45, 46, 47, 48, 49, 50, 51], "kicked_atoms": [83, 107], "direction_of_the_kick": [0, 0, 1], "moves_of_over_0.2_Å_by_the_end_of_the_trial_at_44.34_eV": {"Al 62": [0.01, -0.04, 0.36], "Al 70": [0.17, 0.1, 0.49], "O 75": [0.2, -0.18, 0.3], "O 78": [0.11, -0.32, -0.03], "Al 83": [-1.07, -0.15, 5.33], "O 85": [-0.36, -0.07, -0.3], "O 87": [0.32, -0.03, 0.13], "O 89": [-0.01, 0.11, 0.24], "Al 91": [0.19, 0.16, 0.11], "Al 92": [-0.22, 0.25, 0.29], "O 94": [0.13, 0.2, 0.22], "O 98": [0.02, 0.16, 0.17], "O 99": [-0.37, 0.05, 0.58], "H 100": [-0.19, -0.08, -0.22], "Br 105": [-0.04, -0.03, 0.33], "H 106": [-0.44, -0.15, -0.3], "Br 107": [-0.24, -0.03, 6.74]}}, "notes_on_the_results": {"doubts": ["A kick of 16.41 eV already tears Br off the Al, which stays. So the kick that the Al needs doesn't show how strongly it's held."]}, "run_times": ["r²SCAN relaxation in VASP (109 atoms): 392 s on 32 vCPUs (AMD EPYC).", "single point in VASP (r²SCAN), 7 runs (107 to 109 atoms): 55 to 836 s each on 32 vCPUs (AMD EPYC, Intel Xeon).", "single points of a free atom or molecule in VASP, in several spin states (r²SCAN), 4 runs (1 to 2 atoms): 30 to 216 s each on 16 vCPUs (AMD EPYC, Intel Xeon).", "a leg of a r²SCAN trajectory in VASP, 19 runs (109 atoms): 1,304 to 4,819 s each on 32 vCPUs (AMD EPYC, Intel Xeon).", "single points in VASP (r²SCAN, r²SCAN+rVV10, PBEsol, RPBE), 2 runs (107 to 109 atoms): 79 to 241 s each on 32 vCPUs (AMD EPYC).", "single points of a free atom or molecule in VASP, in several spin states (r²SCAN, r²SCAN+rVV10, PBEsol, RPBE) (2 atoms): 77 s on 16 vCPUs (AMD EPYC).", "r²SCAN single point in VASP, with Bader's charges by critic2 (109 atoms): 85 s on 32 vCPUs (AMD EPYC).", "single points in VASP (r²SCAN, HSE06), 2 runs (107 to 109 atoms): 377 to 831 s each on 32 vCPUs (Intel Xeon).", "single points of a free atom or molecule in VASP, in several spin states (r²SCAN, HSE06) (2 atoms): 55 s on 16 vCPUs (AMD EPYC)."]}